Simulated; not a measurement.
{"formula": "Bi2Te3", "space_group": "R-3m", "property": "relaxed structure and ground state", "method": {"name": "BLYP", "program": "dft", "in_general": "The crystal is relaxed with density functional theory in a plane-wave PAW code, using BLYP, a GGA functional, with spin. DFT starts from a learned potential's guess (PET-MAD or PET-OMat) where that lies near the starting structure, and from the starting structure too where the guess goes far. A few collinear magnetic orders are tried wherever a moment survives, and the relaxation keeps the starting symmetry unless such an order lowers it. All this is at 0 K, for perfectly ordered crystals, without zero-point energy, spin–orbit coupling, a Hubbard U or long-range dispersion forces.", "caveats": ["Spin–orbit coupling, which is left out, may narrow or close this gap. In our tests on 266 insulators with bismuth, pooled over methods from PBE and r²SCAN to hybrids and G₀W₀, it took 0.45 eV off the gap in the median, and up to 1.7."]}, "caution": "Some of these results are doubtful; see the notes after them.", "values": {"volume_Å3_per_atom": 59.23, "density_g_per_cm3": 4.49, "formation_energy_eV_per_atom": -0.233, "band_gap_eV": 0.83, "least_direct_gap_eV": 1.04, "magnetic_order": "none"}, "structure": {"cell": {"a": 4.562, "c": 49.289}, "sites": [["Bi", "6c", 0, 0, 0.3762], ["Te", "3a", 0, 0, 0], ["Te", "6c", 0, 0, 0.2558]], "relaxed_in": "BLYP", "starting_structure": "a measured one from the Crystallography Open Database", "before_relaxation": {"space_group": "R-3m", "cell": {"a": 4.395, "c": 30.44}, "sites": [["Bi", "6c", 0, 0, 0.4005], ["Te", "3a", 0, 0, 0], ["Te", "6c", 0, 0, 0.2097]]}}, "measured": ["The calculation began from the structure of COD 9012064 (Feutelais et al., Materials Research Bulletin, 1993, doi:10.1016/0025-5408(93)90055-I)."], "notes_on_the_results": {"notes": ["Relaxed Bi₂Te₃: space group R-3m, 5 atoms in the primitive cell, 59.23 Å³ per atom, 4.49 g/cm³", "Neighbours: Bi has 6 Te (3 at 3.14 and 3 at 3.38 Å) [BiTe₆ octahedron, angles 85 to 93°]. Te1 has 6 Bi at 3.38 Å. Te2 has 3 Bi at 3.14 Å.", "The strongest bonds, judged by their lengths, form layers.", "DFT ends in this structure both from the starting structure and from a learned potential's guess.", "Formation energy: −0.233 eV per atom, from rhombohedral Bi (space group R-3m) and trigonal Te (space group P3_121).", "Magnetism: no moments survive from a start with parallel spins.", "Band gap (BLYP): 0.83 eV, indirect, from a point near k = (0.1, 0.12, 0.29) to Γ. The least direct gap is 1.04 eV, at Γ. Spin–orbit coupling, which is left out, may narrow or close this gap. In our tests on 266 insulators with bismuth, pooled over methods from PBE and r²SCAN to hybrids and G₀W₀, it took 0.45 eV off the gap in the median, and up to 1.7. Here k is in the reciprocal axes of the conventional cell."], "on_the_method": {"caveats": ["Its layers, chains or molecules are all but unbound in this functional, so its volume probably depends on where the relaxation stopped."]}}, "run_times": {"this_calculation": ["BLYP single point, 2 runs (5 atoms, spin-polarised): 3 s (64 k-points) and 4 s (50 k-points) on 4 vCPUs (Intel Xeon).", "BLYP relaxation, 9 runs (5 atoms): from 4 s (49 k-points, 2 steps) to 70 s (100 k-points, 19 steps) on 4 vCPUs (Intel Xeon), summing to 5.1 min.", "BLYP single point with band energies, 3 runs (5 atoms, 100 k-points): from 5 s (bands at 18 k-points) to 13 s (bands at 60 k-points) on 4 vCPUs (Intel Xeon), summing to 23 s.", "Together these used 22 vCPU-minutes."]}}